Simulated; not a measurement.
{"formula": "NaBiSiS4", "space_group": "P2_1/c", "property": "electric field gradients and quadrupole couplings", "method": {"name": "r²SCAN", "program": "dft", "known_error": "In our tests on 74 crystals, 83 quadrupole couplings of various elements lay typically 10% from the measured ones, and within 25% four times in five, though small ones can be far off."}, "notes": ["The gradients are for atoms at rest. Vzz is the tensor's principal value of largest size. A coupling is the size of eQVzz/h, for the isotope's tabulated quadrupole moment Q (Stone, IAEA, INDC(NDS)-0833, 2021, and for Bi arXiv:2503.19488). A site's number counts its element's sites in the structure's order. The gradients are calculated with harder PAW data than usual, which can change the gradients at elements other than Bi by about a tenth.", "Spin–orbit coupling is left out, which can move the gradients at and beside Bi. In our tests it moved some heavy elements' by next to nothing, and Bi's in Bi₂Se₃ by over half.", "The remaining notes are on the crystal's structure and ground state.", "Without spin–orbit coupling, the gap in r²SCAN of a compound of Pb, Bi or Po can be far wider than the real one, as it is in PbTe and Bi₂Te₃.", "With spin–orbit coupling a gap in r²SCAN is usually too narrow, so it needn't be nearer the real one than the gap without."], "caution": "Some of these results are doubtful; see the notes after them.", "values": {"sites": {"Na": {"Vzz_1e21_V_per_m2": 0.44, "asymmetry": 0.8, "isotope": "23Na", "quadrupole_coupling_size_MHz": 1.11, "highest_NQR_line_MHz": 0.609}, "Bi": {"Vzz_1e21_V_per_m2": 13.2, "asymmetry": 0.89, "Vzz_axis": "at 41° to its shortest bond (to S)", "isotope": "209Bi", "quadrupole_coupling_size_MHz": 135, "highest_NQR_line_MHz": 21.0}, "Si": {"Vzz_1e21_V_per_m2": -1.51, "asymmetry": 0.88}, "S1": {"Vzz_1e21_V_per_m2": -10.0, "asymmetry": 0.67, "isotope": "33S", "quadrupole_coupling_size_MHz": 16.8, "highest_NQR_line_MHz": 9.0}, "S2": {"Vzz_1e21_V_per_m2": -9.45, "asymmetry": 0.52, "isotope": "33S", "quadrupole_coupling_size_MHz": 15.9, "highest_NQR_line_MHz": 8.29}, "S3": {"Vzz_1e21_V_per_m2": -8.18, "asymmetry": 0.68, "isotope": "33S", "quadrupole_coupling_size_MHz": 13.7, "highest_NQR_line_MHz": 7.37}, "S4": {"Vzz_1e21_V_per_m2": 7.17, "asymmetry": 0.59, "isotope": "33S", "quadrupole_coupling_size_MHz": 12.0, "highest_NQR_line_MHz": 6.35}}}, "structure": {"cell": {"a": 6.524, "b": 6.78, "c": 16.038, "beta": 105.77}, "sites": [["Na", "4e", 0.2477, 0.2626, 0.4701], ["Bi", "4e", 0.2623, 0.1671, 0.2191], ["Si", "4e", 0.2826, 0.7458, 0.8526], ["S", "4e", 0.0666, 0.7857, 0.9282], ["S", "4e", 0.1075, 0.7041, 0.7184], ["S", "4e", 0.4823, -0.0008, 0.8693], ["S", "4e", 0.5108, 0.0031, 0.618]], "relaxed_in": "r²SCAN", "starting_structure": "a guess, made by putting other elements into another crystal's structure, and relaxing or resizing it with learned potentials"}, "ground_state": {"method": "r²SCAN", "program": "dft", "energy_above_hull_meV_per_atom": 1, "magnetic_order": "none"}, "notes_on_the_results": {"notes": ["By Löwdin's projections, Bi's p orbital along the axis of Vzz holds 0.67 electrons, and the two across it 0.71 each on average. These counts move charge from anions to cations, so they compare only between sites with like neighbours, and to about 0.03 electron. In our tests an imbalance of under 0.2 electron followed the gradient poorly.", "Where the asymmetry is near 1, Vzz's sign and axis say little."]}, "run_times": {"this_property": ["r²SCAN single point with electric field gradients (28 atoms, 60 k-points, 800 eV cutoff): 38 s on 16 vCPUs (Intel Xeon).", "r²SCAN single point (28 atoms, 60 k-points): 36 s on 16 vCPUs (Intel Xeon).", "Together these used 20 vCPU-minutes."]}}